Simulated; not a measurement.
{"formula": "C11H17ClO2", "space_group": "P-1", "property": "effective masses", "method": {"name": "r²SCAN+rVV10 without spin–orbit coupling or phonons, as the bare bands' conductivity masses, averaged over each edge's carriers at 300 K", "program": "The DFT code and BoltzTraP2 26.3.1"}, "notes": ["A carrier's mass is the harmonic mean over directions.", "The distance to the next band is the least at one k-point, among the states within 0.1 eV of the edge.", "Values are capped at 50 mₑ. A heavier mass is only rough, and the interpolation's noise can make it far too light.", "Coordinates of k are in the reciprocal axes of the conventional cell.", "The remaining notes are on the crystal's structure and ground state.", "In a crystal of molecules, the gap in r²SCAN+rVV10 was typically 35 to 45% narrower than by G₀W₀ in our tests."], "caution": "The crystal's structure or ground state is in some doubt; see the notes after the results.", "structure": {"cell": {"a": 5.982, "b": 6.762, "c": 13.295, "alpha": 77.88, "beta": 80.29, "gamma": 85.09}, "sites": [["C", "2i", 0.1176, 0.3066, 0.2051], ["C", "2i", 0.0467, 0.2783, 0.8347], ["C", "2i", 0.1589, 0.18, 0.6239], ["C", "2i", 0.0966, 0.3944, 0.6428], ["C", "2i", 0.1264, 0.658, 0.1009], ["C", "2i", 0.2122, 0.4441, 0.1026], ["C", "2i", 0.1763, 0.4193, 0.7451], ["C", "2i", 0.1322, 0.6385, 0.7605], ["C", "2i", 0.4138, 0.1366, 0.61], ["C", "2i", 0.4334, 0.3656, 0.7353], ["C", "2i", 0.5018, 0.1582, 0.7084], ["H", "2i", 0.0589, 0.928, 0.4449], ["H", "2i", 0.1403, 0.1496, 0.1947], ["H", "2i", 0.0785, 0.0717, 0.6905], ["H", "2i", 0.0937, 0.1177, 0.8467], ["H", "2i", 0.0885, 0.5799, 0.3492], ["H", "2i", 0.2174, 0.3184, 0.2654], ["H", "2i", 0.1642, 0.3939, 0.0361], ["H", "2i", 0.0851, 0.6314, 0.5301], ["H", "2i", 0.2305, 0.6593, 0.8198], ["H", "2i", 0.199, 0.7387, 0.6878], ["H", "2i", 0.3977, 0.4346, 0.0905], ["H", "2i", 0.4533, 0.984, 0.5943], ["H", "2i", 0.4387, 0.0374, 0.7734], ["H", "2i", 0.313, 0.8634, 0.3017], ["H", "2i", 0.4922, 0.2447, 0.5426], ["H", "2i", 0.4833, 0.518, 0.3268], ["H", "2i", 0.4911, 0.375, 0.8078], ["O", "2i", 0.0714, 0.1546, 0.5327], ["O", "2i", 0.2011, 0.5324, 0.5558], ["Cl", "2i", 0.2735, 0.8371, 1.0025]], "relaxed_in": "r²SCAN+rVV10", "starting_structure": "a measured one from the Crystallography Open Database"}, "values": {"electron_mass_mₑ": 4.0, "electron_masses_by_direction_mₑ": {"at 16° from [110]": 2.6, "at 10° from [1−10]": 3.5, "at 12° from c": 12}, "electron_density_of_states_mass_mₑ": 4.9, "effective_density_of_conduction_states_at_300_K_per_cm3": 2.7e+20, "conduction_bottom_at": "near k = (0.37, 0.39, 0.06)", "distance_to_the_next_conduction_band_eV": 0.01, "hole_mass_mₑ": 9.1, "hole_masses_by_direction_mₑ": {"at 5° from [111]": 5.1, "at 16° from [11−1]": 8.3, "at 9° from [1−10]": "over 50"}, "hole_density_of_states_mass_mₑ": 10, "effective_density_of_valence_states_at_300_K_per_cm3": 8.5e+20, "valence_top_at": "near k = (0.18, 0.25, 0.48)", "distance_to_the_next_valence_band_eV": 0.07}, "ground_state": {"method": "r²SCAN+rVV10", "program": "dft", "energy_above_hull_meV_per_atom": 142, "magnetic_order": "none"}, "notes_on_the_results": {"notes": ["Holes, whose edge lies at a point near k = (0.18, 0.25, 0.48): 5.14 mₑ at 5° from [111], 8.27 at 16° from [11−1] and 75 at 9° from [1−10], with a harmonic mean of 9.13. Their density-of-states mass, with all bands and valleys, is 10.5 mₑ. At the edge's own wavevector, the next band lies 0.33 eV lower. Among the states within 0.1 eV of the edge, that vertical distance falls to about 0.07 eV.", "The remaining notes are on the crystal's structure and ground state.", "The crystal's relaxation moved far from the starting structure.", "Its cell's b ends 6% shorter than in the measured structure from which it began. The calculation leaves out thermal and zero-point expansion."], "on_the_method": {"known_error": "We have no test on crystals of molecules or on bands as narrow as its electrons' and holes', whose masses depend strongly on the functional, and whose real carriers often hop as small polarons."}}, "run_times": {"this_property": ["r²SCAN+rVV10 single point with band energies, 6 runs (62 atoms, 24 k-points): from 7 s (bands at 2 k-points) to 45 s (bands at 320 k-points) on 16 vCPUs (AMD EPYC), summing to 2.6 min.", "BoltzTraP2, band interpolation and Boltzmann transport (62 atoms, 4 bands, 402 irreducible k-points): 4 s on 4 vCPUs (AMD EPYC).", "Together these used 42 vCPU-minutes."]}}